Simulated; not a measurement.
{"formula": "Sc5Co4Ni", "space_group": "P4/mmm", "property": "orbital make-up of the electronic states", "method": {"name": "r²SCAN, with Löwdin's projections of the states", "program": "our DFT code", "known_error": "In our tests on 61 crystals, our DFT code and VASP agreed within 0.05 eV on a centre and 1 point on a share nine times in ten, but another choice of orbitals often changes a share by 10 to 60% of itself, and typically moves a centre by 0.1 eV, or by 0.3 for an early metal's d and 0.7 for a metal's p."}, "notes": ["Our DFT code projects the states on free atoms' orbitals, made orthogonal by Löwdin's method, and our own script averages over energy, so counts and shares are approximate.", "A shell's centre is the mean energy of the middle 80% of its filled states, over all its element's atoms, and its marks are the means around their 10% and 90% points. Its count includes its share of the bonds, so a formally empty shell has one too.", "Energies are from the Fermi level, and states are counted down to −12 eV, or −17 for Sc 3d. A shell may have gaps between its marks, so its centre is a mean and needn't be a level. Weight in a distant band can pull a mark far out, and the centre too.", "Densities of states are of both spins, and are converged to about 5%, except beside narrow peaks and in dips. Those at the Fermi level are averaged over about 0.1 eV, so beside a steep edge they take in its tail.", "The rest of the states lies in shells that aren't named, such as most elements' outer s, or in no orbital, as between the atoms. Most metals' empty p shells aren't projected on, so their neighbours' counts and shares take in part of that weight.", "The d shell of Sc is wide enough to take in part of the neighbours' states, so its weight in the filled states and at the Fermi level can be too high.", "The remaining notes are on the crystal's structure and ground state.", "r²SCAN puts the magnetic metals Cr, Fe and Co too low in energy beside many of their compounds, so one that has been made can seem unstable, most of all where that element is among its competing phases.", "r²SCAN can give a metal moments that are too large, or that the real one lacks, and can choose the wrong order."], "structure": {"cell": {"a": 3.146, "c": 15.666}, "sites": [["Sc", "1a", 0, 0, 0], ["Sc", "2g", 0, 0, 0.1996], ["Sc", "2g", 0, 0, 0.3984], ["Co", "2h", 0.5, 0.5, 0.1005], ["Co", "2h", 0.5, 0.5, 0.3024], ["Ni", "1d", 0.5, 0.5, 0.5]], "relaxed_in": "r²SCAN", "starting_structure": "a calculated one from the Open Quantum Materials Database"}, "values": {"filled_shells": {"Sc 3d": {"electrons_per_atom": 2.0, "centre_eV": -1.76, "lower_mark_eV": -3.3, "upper_mark_eV": -0.5}, "Co 3d": {"electrons_per_atom": 7.9, "centre_eV": -1.64, "lower_mark_eV": -2.8, "upper_mark_eV": -0.7}, "Ni 3d": {"electrons_per_atom": 8.9, "centre_eV": -2.01, "lower_mark_eV": -2.8, "upper_mark_eV": -1.2}}, "states_at_the_fermi_level_per_eV_per_atom": 0.37, "mean_states_per_eV_per_atom_in_ranges_from_the_fermi_level": {"−1.5 to 0 eV": 1.47, "−0.3 to 0 eV": 0.4, "0 to 0.3 eV": 0.36, "0 to 1.5 eV": 0.47}, "shares_at_the_fermi_level_percent": {"Sc 3d": 42, "Co 3d": 15, "Ni 3d": 7, "the rest": 35}, "states_at_the_fermi_level_per_eV_per_atom_of_its_element": {"Sc 3d": 0.31, "Co 3d": 0.14, "Ni 3d": 0.27}}, "ground_state": {"method": "r²SCAN", "program": "our DFT code", "energy_above_hull_meV_per_atom": 4, "magnetic_order": "ferromagnetic"}, "notes_on_the_results": {"notes": ["Within 1.5 eV of the Fermi level the density of states, per eV and atom and averaged over about 0.1 eV, is highest (2.61) at the lower end of that range. Within 1.5 eV of the Fermi level it is lowest (0.35) at +0.10 eV."]}, "run_times": {"this_property": ["Our DFT code, r²SCAN single point with density of states (10 atoms, 363 k-points, 2,205-point k-mesh for the density of states, spin-polarised): 40 s on 16 vCPUs (AMD EPYC)."]}}